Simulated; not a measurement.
{"formula": "InAs", "space_group": "P4_2/mnm", "property": "relaxed structure and formation energy", "method": {"name": "r²SCAN+rVV10", "program": "dft"}, "notes": ["A learned potential took the relaxation's first steps, and DFT finished it. No distortion of lower symmetry was looked for, except any that an order of spins or orbitals brings, so the crystal may be unstable against one.", "The hull is built from a list of measured and predicted phases of these elements, in the same method. Most of those were relaxed by a learned potential and then loosely by DFT, which in a few left the potential's cell as it was.", "The formation energy is relative to fcc In and grey As."], "caution": "Some of these results are doubtful; see the notes after them.", "values": {"formation_energy_eV_per_atom": -0.282, "energy_above_hull_meV_per_atom": 78, "cohesive_energy_eV_per_atom": 3.14, "band_gap_eV": 0.26, "gap_is_direct": true, "least_direct_gap_eV": 0.26, "density_g_per_cm3": 5.31, "volume_Å3_per_atom": 29.64, "magnetic_order": "none", "dimensions_of_bonding": 3, "is_polar": false, "nearest_neighbours_Å": {"In–As": 2.61}, "neighbours": {"In": "4 As (2 at 2.61 and 2 at 2.66 Å) [InAs₄ tetrahedron, angles 91 to 113°]", "As": "4 In (2 at 2.61 and 2 at 2.66 Å)"}, "shortest_distances_of_other_pairs_Å": {"In–In": 3.72}, "lowest_mixture_of_other_formulas": [{"formula": "InAs3", "space_group": "R-3m", "share_of_atoms": 0.667, "formation_energy_eV_per_atom": -0.13, "structure_is_by_analogy": true}, {"formula": "In", "share_of_atoms": 0.333}], "energy_above_that_mixture_meV_per_atom": -196}, "measured": ["Measured on InAs (F-43m): band gap 0.35 eV (bulk).", "Measured on InAs (sphalerite, F-43m): band gap 0.36 eV (at Γ).", "Measured on InAs (phase not stated): band gap 0.36 eV (direct, approximate value).", "Measured on InAs (zinc blende, F-43m): band gap 0.42 eV.", "Measured on InAs (F-43m): band gap 0.35 eV (298 K).", "Measured on InAs (F-43m): cohesive energy 3.1 eV per atom (298 K).", "Measured on InAs (zinc blende, F-43m): cohesive energy 549 kJ/mol, or 2.85 eV per atom.", "Measured on InAs (F-43m): density 5.7 g/cm³.", "Measured on InAs (zincblende, F-43m): density 5.67 g/cm³ (300 K).", "Measured on InAs (F-43m): density 5.67 g/cm³.", "Measured on InAs (F-43m): formation enthalpy -58.6 kJ/mol, or -0.304 eV/atom (298 K).", "Measured on InAs (F-43m): formation enthalpy -56.8 kJ/mol (298 K).", "Measured on InAs (F-43m): formation enthalpy -58.6 kJ/mol (298 K).", "Measured on InAs (F-43m): volume 27.79 Å³/atom (diffraction)."], "structure": {"cell": {"a": 7.416, "c": 4.312}, "sites": [["In", "4f", 0.1775, 0.1775, 0], ["As", "4g", 0.1816, 0.8184, 0]], "relaxed_in": "r²SCAN+rVV10", "before_relaxation": {"source": "a calculated one from the Alexandria database", "space_group": "P4_2/mnm", "cell": {"a": 7.553, "c": 4.374}, "sites": [["In", "4f", 0.1779, 0.1779, 0], ["As", "4g", 0.1802, 0.8198, 0]]}}, "notes_on_the_results": {"notes": ["With a gap as narrow as this crystal's, r²SCAN+rVV10 can put the wrong valley lowest, as it does in Ge.", "Through its 4 As, In shares an edge with 1 In, and corners with 10 In (In–As–In 111 to 114°).", "The crystal lies 78 meV per atom above another structure of this formula, a measured one (COD 1537448) in space group F-43m. That structure has a formation energy of −0.360 eV per atom and 28.1 Å³ per atom, and is listed with 2 atoms in its primitive cell. On its own mesh of k-points, that structure's gap is 0.1 eV in r²SCAN+rVV10 (a full calculation, which looks between those k-points, may find it up to 1 eV narrower, or closed).", "No moments survive from a start with parallel spins.", "The band gap is direct, at Γ.", "In r²SCAN+rVV10, a gap as narrow as this crystal's is often half the real one, or less."], "on_the_method": {"known_error": "On compounds with a large volume per atom in our tests, it missed measured formation enthalpies by 0.06 eV per atom and volumes by 1.7% on average. Its competing phases and elements may have used any of our builds. Put on one zero, their energies agreed within 0.13 meV per atom in nine of ten, but about one magnetic run in fifty ended in another state."}}, "run_times": {"relaxation_and_ground_state": ["The learned potential PET-MAD, first guess at the structure, which DFT may not use (8 atoms): 7 s on 4 vCPUs (AMD EPYC).", "r²SCAN+rVV10 single point, 4 runs (8 atoms): from 7 s (48 k-points, light settings) to 10 s (48 k-points, spin-polarised, light settings) on 4 vCPUs (AMD EPYC), summing to 36 s.", "r²SCAN+rVV10 relaxation (8 atoms, 72 k-points, 5 steps): 20 s on 4 vCPUs (AMD EPYC).", "r²SCAN+rVV10 single point with band energies (8 atoms, 90 k-points, bands at 78 k-points): 9 s on 16 vCPUs (AMD EPYC).", "r²SCAN+rVV10 single point with band energies, 2 runs (8 atoms, 90 k-points): 7 s (bands at 13 k-points) and 13 s (bands at 3 k-points) on 4 vCPUs (AMD EPYC).", "Together these used 7.9 vCPU-minutes."]}}